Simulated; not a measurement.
{"formula": "NaCu3Ru4O12", "space_group": "Im-3", "property": "orbital make-up of the electronic states", "method": {"name": "r²SCAN+U (U = 3 eV on Cu), with Löwdin's projections of the states", "program": "our DFT code", "known_error": "In our tests on eleven compounds of Cr to Ni, VASP's U, which acts on other orbitals than our DFT code's, gave the d states 1 to 9 points more of the valence edge, in one made the lowest empty state another band's, and moved the d states' centre up by up to 0.4 eV and the anion's p down by up to 0.6 in the five where those were compared, while another choice of orbitals often changes a share by 10 to 60% of itself."}, "notes": ["Our DFT code projects the states on free atoms' orbitals, made orthogonal by Löwdin's method, and our own script averages over energy, so counts and shares are approximate.", "A shell's centre is the mean energy of the middle 80% of its filled states, over all its element's atoms, and its marks are the means around their 10% and 90% points. Its count includes its share of the bonds, so a formally empty shell has one too.", "What a shell has below the lowest energy that is counted, as in the 2s bands of N, O and F, is left out, so its count can be short.", "Energies are from the Fermi level, and states are counted down to −12 eV. A shell may have gaps between its marks, so its centre is a mean and needn't be a level. Weight in a distant band can pull a mark far out, and the centre too.", "The U lowers the filled states of the shell that it acts on and raises the empty ones, so these figures depend on its size.", "Densities of states are of both spins, and are converged to about 5%, except beside narrow peaks and in dips. Those at the Fermi level are averaged over about 0.1 eV, so beside a steep edge they take in its tail.", "The rest of the states lies in shells that aren't named, such as most elements' outer s, or in no orbital, as between the atoms. Most metals' empty p shells aren't projected on, so their neighbours' counts and shares take in part of that weight.", "The remaining notes are on the crystal's structure and ground state.", "r²SCAN+U can choose the wrong magnetic order, or give one to a crystal that really has none."], "caution": "The crystal's structure or ground state is in some doubt; see the notes after the results.", "structure": {"cell": {"a": 7.396}, "sites": [["Na", "2a", 0, 0, 0], ["Cu", "6b", 0, 0.5, 0.5], ["Ru", "8c", 0.25, 0.25, 0.25], ["O", "24g", 0, 0.1776, 0.3099]], "relaxed_in": "r²SCAN+U (U = 3 eV on Cu)", "starting_structure": "a measured one from the Crystallography Open Database"}, "values": {"filled_shells": {"Cu 3d": {"electrons_per_atom": 9.2, "centre_eV": -4.59, "lower_mark_eV": -6.9, "upper_mark_eV": -2.8}, "Ru 4d": {"electrons_per_atom": 5.9, "centre_eV": -4.08, "lower_mark_eV": -7.7, "upper_mark_eV": -0.6}, "O 2p": {"electrons_per_atom": 4.9, "centre_eV": -4.83, "lower_mark_eV": -7.6, "upper_mark_eV": -1.8}}, "states_at_the_fermi_level_per_eV_per_atom": 0.26, "mean_states_per_eV_per_atom_in_ranges_from_the_fermi_level": {"−1.5 to 0 eV": 0.33, "−0.3 to 0 eV": 0.24, "0 to 0.3 eV": 0.29, "0 to 1.5 eV": 0.41}, "shares_at_the_fermi_level_percent": {"Ru 4d": 67, "O 2p": 28, "Cu 3d": 2, "the rest": 4}, "states_at_the_fermi_level_per_eV_per_atom_of_its_element": {"Cu 3d": 0.029, "Ru 4d": 0.85, "O 2p": 0.12}}, "ground_state": {"method": "r²SCAN+U", "program": "our DFT code", "energy_above_hull_meV_per_atom": 5, "magnetic_order": "ferrimagnetic"}, "notes_on_the_results": {"notes": ["Within 1.5 eV of the Fermi level the density of states, per eV and atom and averaged over about 0.1 eV, is highest (0.70) at +1.05 eV. It stays above half of that from +0.23 to +1.23 eV. Within 1.5 eV of the Fermi level it is lowest (0.070) at +1.45 eV.", "The remaining notes are on the crystal's structure and ground state.", "The electrons with a U may settle in several states, and this is the lowest that a search found in this cell.", "The crystal comes out as a metal with its U, which suits insulators: a U favours moments, and an order of charges or orbitals that would open a gap can be missed.", "The ground state leaves out spin–orbit coupling, which is strong on Ru, and can change or remove the moments, and with them the order and any gap."]}, "run_times": {"this_property": ["Our DFT code, r²SCAN+U single point with density of states (20 atoms, 7×7×7 k-mesh, 13×13×13 k-mesh for the density of states, spin-polarised): 57 s on 16 vCPUs (AMD EPYC)."]}}